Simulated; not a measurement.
{"property": "adsorption energy", "adsorbate": "SiH3Cl", "adsorbate_name": "chlorosilane", "adsorbate_formula": "H3ClSi", "surface": "α-quartz SiO₂(0001) with 9.7 geminal silanols per nm²", "series": ["Adsorption of the chlorosilanes on α-quartz SiO₂(0001) with 9.7 geminal silanols per nm², changing the number of Cl", "Adsorption of SiH3Cl on hydroxylated SiO₂, changing its form and face"], "definition": "The energy of the slab with one adsorbate, less those of the relaxed clean slab and the free adsorbate, so that a negative one means binding. It has no zero-point, thermal or spin–orbit term.", "method": "Plane-wave PAW DFT in our DFT code, with a dipole correction and Gaussian smearing of 0.01 eV, extrapolated to none. r²SCAN+rVV10 relaxed the slabs at a cutoff of 570 eV with the Γ point. rev-vdW-DF2, RPBE-D3, HSE06-D3 and ωB97M-V are self-consistent single points on those structures, at 510 eV (570 for ωB97M-V). D3 is the dftd3 library's, with zero damping for RPBE and Becke–Johnson damping for HSE06. VASP 6.6.1 repeated the main single points at 600 eV, from two starts of the spins and with a free moment. The free adsorbate is in a box, at Γ. Our DFT code's cutoffs are the middle of a smooth edge, and its single points have its search for lower electronic states. The slab's runs have no spin, and that with the adsorbate was tested for a magnetic state.", "slab": "The slab was cut from the bulk crystal, with five planes of Si. Its lowest layers are held at the bulk's places, and their cut bonds are capped with OH. Its top was annealed with the learned potential PET-MAD-S 1.6, and r²SCAN+rVV10 then chose among several forms. Its cell has 35 Si, 84 O and 28 H, and one adsorbate on one side, which is 0.70 per nm².", "search": "The learned potential PET-MAD with D3 proposed poses from 80 starts and 48 further moves. DFT took a few steps in 10 trials, and went on to relax 4. The search was for the whole molecule, and didn't look for its reactions, whose products may lie much lower. Starts were put in contact, so a barrier may lie between the gas and a structure here.", "known_errors": "Against 14 measured energies of small molecules on hydroxylated silica, r²SCAN+rVV10 failed our check. It missed them by 0.51 eV on average (95% of their mean), mostly binding too strongly, and changes between like cases by 0.30 eV (326%). The other methods' errors in the energies were 83% in rev-vdW-DF2, 78% in RPBE-D3, 101% in HSE06-D3 and 93% in ωB97M-V. All but one of those cases set a powder against the best site of a small patch of glass, which has deep hollows and strained Si. They leave out additions across a Si–O bond, by a rule made after the first results. On quartz, the one crystal, r²SCAN+rVV10's error was 5%. None of those adsorbates had Cl or Si. In 76 adsorptions of molecules on silicon and, less often, its oxide and nitride, mostly weak ones, the mean differences from our values corrected to CCSD(T) were 8% (0.05 eV) for r²SCAN+rVV10, 10% for rev-vdW-DF2, 12% for ωB97M-V, 15% for RPBE-D3 and 17% for HSE06-D3. In 70 random cases, two searches that were at least as thorough as this one differed by over 0.05 eV in five (by up to 1.2 eV, or about 50%), and in a sixth only one of them found a minimum with the molecule whole. So a lower structure is missed in a few per cent or more. In 25 cases, 1.3 to 2 times the area moved the energy by 0.02 eV on average (1%), and 0.19 at most. In 27 cases on nine crystalline faces, a slab half as thick again moved it by 0.01 eV on average (1%) and 0.08 at most, but on rutile TiO₂(110) the thickness moved it by up to 0.3 eV (12%).", "adsorption_energy_eV": {"r²SCAN+rVV10": -0.31, "rev-vdW-DF2": -0.25, "RPBE-D3": -0.25, "HSE06-D3": -0.31, "ωB97M-V": -0.32, "r²SCAN+rVV10 in VASP": -0.32}, "agreement": "The 5 functionals agree on the sign. They span 0.07 eV, or 23% of r²SCAN+rVV10's value.", "in_r²SCAN+rVV10": {"geometry": {"about": "A bond here is a distance within 0.4 Å of the sum of two covalent radii, or 0.3 Å with H.", "binding": "No atom of it is within bonding distance of the surface, and it has no ordinary hydrogen bond.", "pair_that_comes_nearest_to_a_bond_ang": {"adsorbate Si to surface O": 3.16}, "height_of_its_lowest_Cl_over_the_outermost_O_ang": 2.07, "its_most_changed_bonds_free_and_adsorbed_ang": {"Si–Cl": [[2.053, 2.064]], "Si–H": [[1.477, 1.476], [1.477, 1.476], [1.477, 1.478]]}, "largest_move_in_the_slab_but_for_H_ang": {"O": 0.03}, "shortest_distance_to_its_periodic_images_ang": 10.18}, "parts_of_the_energy_eV": {"straining_the_slab": 0.01, "straining_the_adsorbate": 0.0, "joining_the_two_in_those_shapes": -0.32}, "rVV10's_term_within_the_whole_eV": -0.17, "bader_charges_e": {"net_on_the_adsorbate's_atoms": 0.01}, "dipole_of_the_free_adsorbate_debye": 1.23, "shift_of_the_vacuum_level_on_adsorption_eV": -0.16, "vibrations": {"about": "Harmonic and unscaled. The slab is fixed. Modes against the surface are rough, and those under 100 cm⁻¹ aren't listed.", "free_per_cm": [2257, 2256, 2244, 952, 952, 946, 660, 660, 545], "adsorbed_per_cm": [2266, 2256, 2244, 960, 948, 934, 658, 653, 532, 197], "change_of_zero_point_energy_on_adsorption_eV": 0.03}, "structure": {"about": "In Å, from the slab's nearest atom, with z along the outward normal.", "cell_ang": [[12.878, 0.0, 0.0], [-6.439, 11.153, 0.0], [0.0, 0.0, 26.0]], "adsorbate": ["Si 0.98 0.05 3.01", "H 0.53 -1.29 2.60", "H 1.34 0.05 4.44", "H -0.05 1.08 2.74", "Cl 2.69 0.54 1.96"], "nearest_atoms_of_the_slab": ["O 0.00 0.00 0.00", "H 0.35 1.77 -0.10", "H 4.97 0.19 -0.08", "H 2.78 2.99 0.07", "H 3.69 -1.75 0.05", "H -0.96 -0.19 -0.04", "O 1.67 -2.14 -0.27", "H 1.26 -3.02 -0.10", "O 4.65 -1.57 0.03", "O 3.72 3.22 0.02", "O 0.76 2.64 -0.27", "O 2.20 0.01 -1.48", "O 5.38 1.05 -0.27", "Si 0.95 -0.89 -1.00"]}}, "orbital_levels_from_the_vacuum_eV": {"about": "A thin slab's edges differ from a thick crystal's, and may be those of either face. An empty level within 1.2 eV of the vacuum is left out.", "r²SCAN+rVV10": {"clean_slab_over_the_whole_zone": {"highest_filled": -8.37, "lowest_empty": -1.91}, "free_adsorbate": {"highest_filled": -8.0}, "with_the_adsorbate_on_the_mesh": {"highest_filled": -8.03, "lowest_empty": -1.75, "shares_of_those_on_the_adsorbate": [0.91, 0.01]}}, "HSE06": {"clean_slab_over_the_whole_zone": {"highest_filled": -9.29, "lowest_empty": -1.64}, "free_adsorbate": {"highest_filled": -8.64}, "with_the_adsorbate_on_the_mesh": {"highest_filled": -8.65, "lowest_empty": -1.48, "shares_of_those_on_the_adsorbate": [0.96, 0.02]}}}, "runs_below": "They are those on the slab with its adsorbate, and any that ran out of memory. The references' had like inputs, and are left out with their warnings. The first steps were stopped after six on purpose, which our DFT code can call a failure.", "run_times": ["search for poses with the learned potential PET-MAD-S 1.6.0 and D3 (152 atoms): 2,195 s on 16 vCPUs (Intel Xeon).", "r²SCAN+rVV10 first steps from several poses in our DFT code, 3 runs (152 atoms): 130 to 596 s each on 8 vCPUs (AMD EPYC, Intel Xeon).", "r²SCAN+rVV10 relaxation in our DFT code, 4 runs (152 atoms): 27 to 629 s each on 8 vCPUs (AMD EPYC, Intel Xeon).", "r²SCAN+rVV10 forces at displaced structures, for vibrations, in our DFT code (152 atoms): 712 s on 8 vCPUs (AMD EPYC).", "r²SCAN+rVV10 single point in our DFT code, 2 runs (152 atoms): 90 to 346 s each on 8 vCPUs (AMD EPYC, Intel Xeon).", "rev-vdW-DF2 and RPBE single points in our DFT code (152 atoms): 29 s on 8 vCPUs (AMD EPYC).", "HSE06 single point in our DFT code (152 atoms): 420 s on 8 vCPUs (Intel Xeon).", "ωB97M-V single point in our DFT code (152 atoms): 753 s on 8 vCPUs (AMD EPYC)."]}